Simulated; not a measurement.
{"formula": "Ca(VO)2(PO4)2·4H2O", "space_group": "P1", "property": "band gap", "method": {"name": "HSE06, without phonons or spin–orbit coupling", "program": "dft", "known_error": "In our tests on seven magnetic oxides of Ti or V, HSE06's gap was 0.9 to 2.2 eV wider than the measured one."}, "notes": ["The least direct gap is taken within one spin.", "HSE06's band edges were sought on its k-mesh, at points where the ground state's bands lie at or near their edges, and where its own levels pointed to a narrower gap. So a place that symmetry doesn't fix is usually taken from those bands, and is only rough.", "Excitations within a partly filled d shell can absorb light far below this gap.", "Coordinates of k are in the reciprocal axes of the conventional cell.", "The remaining notes are on the crystal's structure and ground state.", "r²SCAN+U can choose the wrong magnetic order, or give one to a crystal that really has none.", "A U can give moments to a compound with one d electron that really has none, as it does the metal SrVO₃, and VO₂, whose ions really pair."], "caution": "The crystal's structure or ground state is in some doubt; see the notes after the results.", "values": {"band_gap_eV": 3.76, "gap_type": "indirect", "valence_top_at": "zone-boundary point k = (0, 0, 0.5)", "conduction_bottom_at": "near k = (0.47, 0.51, 0.13)", "least_direct_gap_eV": 3.9, "least_direct_gap_at": "near k = (0.02, −0.22, 0.02)", "sizes_of_the_largest_moments_within_atomic_spheres_μB": {"V": 0.72, "O": 0.11}}, "structure": {"cell": {"a": 6.343, "b": 6.34, "c": 6.6, "alpha": 72.9, "beta": 85.94, "gamma": 89.7}, "sites": [["Ca", "1a", -0.01, -0.0043, -0.0034], ["V", "1a", 0.206, 0.5335, 0.3622], ["V", "1a", 0.6956, 0.9661, 0.5416], ["H", "1a", 0.1087, 0.5596, 0.9425], ["H", "1a", 0.2989, 0.7265, 0.8581], ["H", "1a", 0.3391, 0.2174, 0.0672], ["H", "1a", 0.3481, 0.2858, 0.8155], ["H", "1a", 0.5467, 0.9977, 0.9304], ["H", "1a", 0.6056, 0.7549, 0.0399], ["H", "1a", 0.8198, 0.469, 0.827], ["H", "1a", 0.8355, 0.4012, 0.077], ["P", "1a", 0.1962, 0.0015, 0.4631], ["P", "1a", 0.6968, 0.5018, 0.4464], ["O", "1a", -0.0005, 0.9774, 0.6214], ["O", "1a", 0.1722, 0.8594, 0.3121], ["O", "1a", 0.2017, 0.6625, 0.9832], ["O", "1a", 0.1996, 0.4609, 0.6148], ["O", "1a", 0.2256, 0.2383, 0.3134], ["O", "1a", 0.346, 0.1603, 0.9438], ["O", "1a", 0.3846, 0.9281, 0.5984], ["O", "1a", 0.5178, 0.5759, 0.2946], ["O", "1a", 0.6527, 0.8838, 0.9197], ["O", "1a", 0.6681, 0.2613, 0.5815], ["O", "1a", 0.7057, 0.6364, 0.6066], ["O", "1a", 0.7401, 0.0263, 0.2884], ["O", "1a", 0.8971, 0.3783, 0.9462], ["O", "1a", 0.9004, 0.5401, 0.2961]], "relaxed_in": "r²SCAN+U (U = 1 eV on V)", "starting_structure": "a calculated one from the Materials Project"}, "ground_state": {"method": "r²SCAN+U", "program": "dft", "energy_above_hull_meV_per_atom": 0, "band_gap_eV": 2.07, "magnetic_order": "ferromagnetic", "kind_of_order_is_decided_in_this_method": false}, "notes_on_the_results": {"notes": ["Both edges belong to the majority spin.", "The remaining notes are on the crystal's structure and ground state.", "The magnetic order is undecided, since the lowest states are too close to rank with confidence."]}, "run_times": {"this_property": ["HSE06 single point with band energies (27 atoms, 36 k-points, bands at 8 k-points, spin-polarised): 79 s on 16 vCPUs (AMD EPYC)."]}}